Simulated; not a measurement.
{"formula": "BaBiMgF7", "space_group": "P2_1/c", "property": "electric field gradients and quadrupole couplings", "method": {"name": "r²SCAN", "program": "dft", "known_error": "In our tests on 74 crystals, 83 quadrupole couplings of various elements lay typically 10% from the measured ones, and within 25% four times in five, though small ones can be far off."}, "notes": ["The gradients are for atoms at rest. Vzz is the tensor's principal value of largest size. A coupling is the size of eQVzz/h, for the isotope's tabulated quadrupole moment Q (Stone, IAEA, INDC(NDS)-0833, 2021, and for Bi arXiv:2503.19488). A site's number counts its element's sites in the structure's order. The gradients are calculated with harder PAW data than usual, which can change the gradients at elements other than Bi by about a tenth.", "Spin–orbit coupling is left out, which can move the gradients at and beside Bi. In our tests it moved some heavy elements' by next to nothing, and Bi's in Bi₂Se₃ by over half.", "The remaining notes are on the crystal's structure and ground state.", "Without spin–orbit coupling, the gap in r²SCAN of a compound of Pb, Bi or Po can be far wider than the real one, as it is in PbTe and Bi₂Te₃.", "With spin–orbit coupling a gap in r²SCAN is usually too narrow, so it needn't be nearer the real one than the gap without."], "caution": "Some of these results are doubtful; see the notes after them.", "values": {"sites": {"Ba": {"Vzz_1e21_V_per_m2": -7.68, "asymmetry": 0.66, "isotope": "137Ba", "quadrupole_coupling_size_MHz": 43.8, "highest_NQR_line_MHz": 23.4}, "Bi": {"Vzz_1e21_V_per_m2": 10.8, "asymmetry": 0.54, "Vzz_axis": "at 78° to its shortest bond (to F)", "isotope": "209Bi", "quadrupole_coupling_size_MHz": 110, "highest_NQR_line_MHz": 18.0}, "Mg": {"Vzz_1e21_V_per_m2": -1.42, "asymmetry": 0.67, "isotope": "25Mg", "quadrupole_coupling_size_MHz": 6.81, "highest_NQR_line_MHz": 1.9}, "F1": {"Vzz_1e21_V_per_m2": 3.18, "asymmetry": 0.28}, "F2": {"Vzz_1e21_V_per_m2": 2.09, "asymmetry": 0.92}, "F3": {"Vzz_1e21_V_per_m2": 2.42, "asymmetry": 0.31}, "F4": {"Vzz_1e21_V_per_m2": 3.39, "asymmetry": 0.25}, "F5": {"Vzz_1e21_V_per_m2": 5.51, "asymmetry": 0.44}, "F6": {"Vzz_1e21_V_per_m2": 6.95, "asymmetry": 0.29}, "F7": {"Vzz_1e21_V_per_m2": 5.41, "asymmetry": 0.79}}}, "structure": {"cell": {"a": 5.595, "b": 10.859, "c": 9.663, "beta": 93.56}, "sites": [["Ba", "4e", 0.247, 0.155, 0.0262], ["Bi", "4e", 0.2745, 0.5785, 0.1382], ["Mg", "4e", 0.2067, 0.6483, 0.7937], ["F", "4e", 0.0037, 0.7096, 0.2268], ["F", "4e", 0.077, 0.1128, 0.5914], ["F", "4e", 0.0922, 0.551, 0.6383], ["F", "4e", 0.3178, 0.7292, 0.9707], ["F", "4e", 0.3535, 0.0016, 0.3845], ["F", "4e", 0.3948, 0.5198, 0.35], ["F", "4e", 0.478, 0.7492, 0.2254]], "relaxed_in": "r²SCAN", "starting_structure": "a calculated one from the Alexandria database"}, "ground_state": {"method": "r²SCAN", "program": "dft", "energy_above_hull_meV_per_atom": 43, "magnetic_order": "none"}, "notes_on_the_results": {"notes": ["By Löwdin's projections, Bi's p orbital along the axis of Vzz holds 0.40 electrons, and the two across it 0.43 each on average. These counts move charge from anions to cations, so they compare only between sites with like neighbours, and to about 0.03 electron. In our tests an imbalance of under 0.2 electron followed the gradient poorly.", "Where the asymmetry is near 1, Vzz's sign and axis say little.", "The remaining notes are on the crystal's structure and ground state.", "The ground state's band edges weren't searched for again with spin–orbit coupling, so its gap with that may be too wide."]}, "run_times": {"this_property": ["r²SCAN single point with electric field gradients (40 atoms, 72 k-points, 800 eV cutoff): 60 s on 16 vCPUs (AMD EPYC).", "r²SCAN single point (40 atoms, 72 k-points): 33 s on 16 vCPUs (AMD EPYC).", "Together these used 25 vCPU-minutes."]}}